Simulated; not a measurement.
{"formula": "CsZn4(BO3)3", "space_group": "P2/c", "property": "Bader charges", "method": {"name": "r²SCAN, with Bader's analysis of the density", "program": "our DFT code", "known_error": "In our tests on over 100 crystals, our DFT code's and VASP's mean charges of an element differed by 0.01 e in the median, and by about 0.3 e at most, in perchlorates, where our DFT code's match a calculation with all the electrons."}, "notes": ["Sites are numbered by element in the order of the structure's list, and are given only where an element's atoms differ by 0.05 e or more.", "A Bader charge is not an oxidation state: in a salt it's usually smaller, and in an alloy it also counts how the atoms share the space.", "Our own script averages the atoms' charges, and gives any maximum of the density on a bond between two like atoms of a non-metal or metalloid to those atoms.", "The remaining notes are on the crystal's structure and ground state.", "The gap in r²SCAN is typically 20 to 30% too narrow, by our tests."], "values": {"mean_charges_e": {"Cs": 0.89, "Zn": 1.36, "B": 2.41, "O": -1.51}, "charges_of_unlike_sites_e": {"O1": -1.5, "O2": -1.54, "O3": -1.5, "O4": -1.49, "O5": -1.5}, "mean_basin_volumes_Å3": {"Cs": 33.5, "Zn": 10.6, "B": 1.6, "O": 15.7}}, "structure": {"cell": {"a": 6.859, "b": 5.015, "c": 12.951, "beta": 92.51}, "sites": [["Cs", "2e", 0, 0.24, 0.25], ["Zn", "4g", 0.212, 0.3333, 0.5609], ["Zn", "4g", 0.4867, 0.1468, 0.1263], ["B", "2f", 0.5, 0.6517, 0.25], ["B", "4g", 0.193, 0.1534, 0.958], ["O", "2f", 0.5, 0.3753, 0.25], ["O", "4g", 0.044, 0.2482, 0.8981], ["O", "4g", 0.271, 0.1017, 0.4426], ["O", "4g", 0.2769, 0.2981, 0.04], ["O", "4g", 0.4055, 0.2107, 0.6707]], "relaxed_in": "r²SCAN", "starting_structure": "a calculated one from the Materials Project"}, "ground_state": {"method": "r²SCAN", "program": "our DFT code", "energy_above_hull_meV_per_atom": 2, "magnetic_order": "none"}, "run_times": {"this_property": ["Our DFT code, r²SCAN single point with Bader charges (34 atoms, 80 k-points): 27 s on 16 vCPUs (AMD EPYC)."]}}